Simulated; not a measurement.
{"formula": "Bi2ZnB2O7", "space_group": "Pba2", "property": "effective masses", "method": {"name": "r²SCAN without spin–orbit coupling or phonons, as the bare bands' conductivity masses, averaged over each edge's carriers at 300 K", "program": "The DFT code and BoltzTraP2 26.3.1"}, "notes": ["A carrier's mass is the harmonic mean over directions.", "The distance to the next band is the least at one k-point, among the states within 0.1 eV of the edge.", "Spin–orbit coupling on its heavy atoms can change the masses markedly.", "Coordinates of k are in the reciprocal axes of the conventional cell.", "The remaining notes are on the crystal's structure and ground state.", "With spin–orbit coupling a gap in r²SCAN is usually too narrow, so it needn't be nearer the real one than the gap without."], "caution": "Some of these results are doubtful; see the notes after them.", "structure": {"cell": {"a": 10.832, "b": 11.007, "c": 4.903}, "sites": [["Bi", "4c", 0.0155, 0.1873, 0], ["Bi", "4c", 0.1801, 0.5326, -0.0025], ["Zn", "4c", 0.241, 0.2597, 0.5087], ["B", "4c", 0.0151, 0.6271, 0.4552], ["B", "4c", 0.1158, 0.9801, 0.495], ["O", "2a", 0, 0, 0.6196], ["O", "2b", 0, 0.5, 0.3651], ["O", "4c", 0.0214, 0.6411, 0.751], ["O", "4c", 0.086, 0.298, 0.3315], ["O", "4c", 0.1306, 0.672, 0.3134], ["O", "4c", 0.1346, 0.0233, 0.2399], ["O", "4c", 0.198, 0.9157, 0.6429], ["O", "4c", 0.2, 0.175, 0.8421]], "relaxed_in": "r²SCAN", "starting_structure": "a measured one from the Crystallography Open Database"}, "values": {"electron_mass_mₑ": 0.49, "electron_masses_by_direction_mₑ": {"along b": 0.48, "along a": 0.48, "along c": 0.53}, "electron_density_of_states_mass_mₑ": 0.49, "effective_density_of_conduction_states_at_300_K_per_cm3": 8.5e+18, "conduction_bottom_at": "zone-boundary point k = (0, 0, 0.5)", "distance_to_the_next_conduction_band_eV": 1.12, "hole_mass_mₑ": 5.4, "hole_masses_by_direction_mₑ": {"along c": 3.8, "along a": 5.7, "along b": 8.4}, "hole_density_of_states_mass_mₑ": 5.6, "effective_density_of_valence_states_at_300_K_per_cm3": 3.3e+20, "valence_top_at": "Γ", "distance_to_the_next_valence_band_eV": 0.0}, "ground_state": {"method": "r²SCAN", "program": "dft", "energy_above_hull_meV_per_atom": 0, "magnetic_order": "none"}, "notes_on_the_results": {"notes": ["The remaining notes are on the crystal's structure and ground state.", "The ground state's band edges weren't searched for again with spin–orbit coupling, so its gap with that may be too wide.", "Without spin–orbit coupling, a wide gap in r²SCAN of an oxide of Bi is typically within about 10% of the measured edge of absorption."], "on_the_method": {"known_error": "We have no test on bands as narrow as its holes', whose masses depend strongly on the functional, and whose real carriers often hop as small polarons."}}, "run_times": {"this_property": ["r²SCAN single point with band energies, 6 runs (48 atoms, 16 k-points): from 26 s (bands at 24 k-points) to 2.5 min (bands at 320 k-points) on 16 vCPUs (AMD EPYC), summing to 8.4 min.", "r²SCAN single point with band energies (48 atoms, 16 k-points, bands at 1 k-point): 29 s on 4 vCPUs (AMD EPYC).", "BoltzTraP2, band interpolation and Boltzmann transport (48 atoms, 7 bands, 386 irreducible k-points): 7 s on 4 vCPUs (AMD EPYC).", "Together these used 2.3 vCPU-hours."]}}